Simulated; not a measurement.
{"material": "4 layers of WSe₂, stacked as AbA BaB AbA BaB", "series": ["4 layers of WSe₂: the stacking changes"], "method": "Plane-wave PAW DFT in VASP, with static nuclei and a dipole correction, for a free-standing stack. It's relaxed in r²SCAN+rVV10 at 380 eV and 12×12 k-points, and again in each of rev-vdW-DF2, optB86b-vdW and LDA, on that method's own lattice. The lattice is the lone layer's. HSE06-D3(BJ) gives single points on the r²SCAN+rVV10 structures, at 350 eV and 6×6 k-points. Levels are generalised Kohn–Sham ones, on the mesh and the lines of symmetry, or for HSE06 on its mesh and at the main method's edges and valleys. Spin–orbit coupling is left out unless it's named, and starts with spin were tried in r²SCAN+rVV10. Each layer's type of structure is assumed, and it may never have been made in that form. The stacking is chosen, and keeps its threefold symmetry. It needn't be the lowest. The FFT grids are set by hand, so that compared runs share them, and VASP warns wherever one is under its accurate size.", "definitions": "A stacking's letters are its planes' sites from the bottom, with capitals for the anions and a space between layers. Two layers are parallel if the sites run the same way from the first plane of each to its second. The binding energy is against the layers alone on the same lattice, per area of one interface, and a spacing is between the facing planes of atoms. The potential's step is the electrostatic potential in the vacuum above less that below, and so is positive where the dipole points up. An electron's vacuum level is that much higher below than above. The polarisation is the dipole per area, which is ε₀ times the step. The moved electrons are those that cross the middle of a gap as the layers are put together.", "known_errors": ["Against measurements, r²SCAN+rVV10's mean absolute error, as a share of their mean, is 16% for the steps of BN's and four dichalcogenides' parallel stacks of 2 to 6 layers (chiefly Wang et al., arXiv:2108.07659, and Cao et al., arXiv:2407.20303; 14 values, mostly too low; 18% in changes between like cases, with 13 of 16 the right way; mark met); 0.3% for hexagonal layers' lattice constants, against their bulk crystals' (11 values, mostly too high; 2.2% in changes between like cases, with 53 of 53 the right way; mark met); 1.6% for the distances between layers' middles, against their bulk crystals' (13 values, mostly too high; 3.4% in changes between like cases, with 67 of 67 the right way; mark met). The marks are our own, and were set beforehand.", "r²SCAN+rVV10's steps are 10% off measured ones in bilayers and 20% in thicker stacks, for BN and dichalcogenides. It puts MoS₂'s above those of WS₂, MoSe₂ and WSe₂, where the one study of all four puts it lowest.", "The LDA has no long-range dispersion. Its binding energies in an early sample of bilayers differ from r²SCAN+rVV10's by 34% (144 cases, mostly below, and 50% at worst).", "Band edges and gaps weren't checked against measurements. These methods' gaps, HSE06's included, are usually under a free layer's quasiparticle gap."], "layers": [{"layer": "WSe₂", "structure": "trigonal prismatic (H)", "r²SCAN+rVV10": {"own_lattice_constant_A": 3.303, "strain_percent": 0.0, "size_of_its_own_step_V": 0.0}}], "each_layer_against_the_one_below": ["antiparallel", "antiparallel", "antiparallel"], "lattice_constant_A": {"r²SCAN+rVV10": 3.303, "rev-vdW-DF2": 3.299, "optB86b-vdW": 3.297, "LDA": 3.252}, "binding_energy_meV_per_A2": {"r²SCAN+rVV10": 22.47, "LDA": 13.43}, "spacings_from_the_bottom_A": {"r²SCAN+rVV10": [3.259, 3.255, 3.259], "rev-vdW-DF2": [3.176, 3.177, 3.176], "optB86b-vdW": [3.189, 3.19, 3.189], "LDA": [3.068, 3.076, 3.068]}, "potential's_step_mV": {"r²SCAN+rVV10": 0.0, "rev-vdW-DF2": 0.0, "optB86b-vdW": 0.0, "LDA": 0.0, "HSE06-D3(BJ)": -0.1}, "methods_agree_on_its_sign": "too small to tell", "polarisation_pC_per_m": {"r²SCAN+rVV10": 0.0, "rev-vdW-DF2": 0.0, "optB86b-vdW": 0.0, "LDA": 0.0, "HSE06-D3(BJ)": -0.001}, "rise_of_the_mean_potential_at_the_atoms_from_each_layer_to_the_next_mV": {"r²SCAN+rVV10": [7.3, 0.0, -7.3], "rev-vdW-DF2": [9.7, 0.0, -9.7], "rev-vdW-DF2 with spin–orbit coupling": [9.3, 0.0, -9.3], "optB86b-vdW": [8.8, 0.0, -8.8], "LDA": [13.1, 0.0, -13.1], "HSE06": [7.6, 0.0, -7.6]}, "electrons_moved_up_across_each_gap_1e12_per_cm2": {"r²SCAN+rVV10": [-0.09, 0.0, 0.09]}, "gap_eV": {"r²SCAN+rVV10": 1.252, "rev-vdW-DF2": 1.066, "rev-vdW-DF2 with spin–orbit coupling": 0.987, "optB86b-vdW": 1.092, "LDA": 0.981, "HSE06": 1.644}, "valence_and_conduction_edges_against_the_vacuum_above_eV": {"r²SCAN+rVV10": [-5.085, -3.833], "rev-vdW-DF2": [-5.109, -4.043], "rev-vdW-DF2 with spin–orbit coupling": [-5.054, -4.067], "optB86b-vdW": [-5.072, -3.98], "LDA": [-5.087, -4.106], "HSE06": [-5.26, -3.616]}, "their_places": {"r²SCAN+rVV10": ["Γ, with 10%, 40%, 40% and 10% on the layers from the bottom", "0.53 of the way from Γ to K, with 14%, 36%, 36% and 14% on the layers from the bottom"], "rev-vdW-DF2 with spin–orbit coupling": ["Γ, with 10%, 40%, 40% and 10% on the layers from the bottom", "0.53 of the way from Γ to K, with 14%, 36%, 36% and 14% on the layers from the bottom"], "HSE06": ["Γ, with 10%, 40%, 40% and 10% on the layers from the bottom", "0.53 of the way from Γ to K, with 14%, 36%, 36% and 14% on the layers from the bottom"]}, "r²SCAN+rVV10_structure": {"cell_A": [[2.8606, -1.6516, 0.0], [2.8606, 1.6516, 0.0], [0.0, 0.0, 37.0]], "fractional_positions": {"Se": "0.0000 0.0000 0.1876; 0.0000 0.0000 0.2778; 0.3333 0.3333 0.3659; 0.3333 0.3333 0.4560; 0.0000 0.0000 0.5440; 0.0000 0.0000 0.6341; 0.3333 0.3333 0.7222; 0.3333 0.3333 0.8124", "W": "0.3333 0.3333 0.2327; 0.0000 0.0000 0.4109; 0.3333 0.3333 0.5891; 0.0000 0.0000 0.7673"}}, "run_times": ["r²SCAN+rVV10 relaxation in VASP, 3 runs (3 atoms): 64 to 145 s each on 8 vCPUs (AMD EPYC).", "r²SCAN+rVV10 relaxation in VASP (12 atoms): 520 s on 16 vCPUs (AMD EPYC).", "r²SCAN+rVV10 single point and bands in VASP (12 atoms): 208 s on 32 vCPUs (AMD EPYC).", "rev-vdW-DF2 relaxation in VASP, 3 runs (3 to 12 atoms): 63 to 306 s each on 8 vCPUs (AMD EPYC).", "rev-vdW-DF2 single point and bands in VASP (12 atoms): 174 s on 16 vCPUs (AMD EPYC).", "rev-vdW-DF2 single point and bands with spin–orbit coupling in VASP (12 atoms): 624 s on 32 vCPUs (AMD EPYC).", "optB86b-vdW relaxation in VASP, 3 runs (3 to 12 atoms): 81 to 440 s each on 8 vCPUs (AMD EPYC, Intel Xeon).", "optB86b-vdW single point and bands in VASP (12 atoms): 177 s on 16 vCPUs (Intel Xeon).", "LDA relaxation in VASP, 3 runs (3 to 12 atoms): 29 to 247 s each on 8 vCPUs (AMD EPYC).", "LDA single point and bands in VASP (12 atoms): 197 s on 16 vCPUs (AMD EPYC).", "r²SCAN+rVV10 single points with spin in VASP (12 atoms): 520 s on 16 vCPUs (AMD EPYC).", "r²SCAN+rVV10 single points of the layers, together and alone, in VASP (12 atoms): 297 s on 16 vCPUs (Intel Xeon).", "HSE06-D3(BJ) single point in VASP (12 atoms): 1,053 s on 32 vCPUs (AMD EPYC)."]}